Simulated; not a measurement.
{"formula": "C8H16Cl2O2Pt", "space_group": "C2/c", "property": "spin–orbit splittings at the band edges", "method": {"name": "r²SCAN with spin–orbit coupling", "program": "dft", "known_error": "In our tests on 11 semiconductors with no atom heavier than tellurium, r²SCAN's split-off energies were typically 5% under the measured ones (in Carrier and Wei, arXiv:cond-mat/0403409), while its gaps are usually too narrow, and its spin splittings have had only one test against measurement (Sakano et al., arXiv:1205.3005)."}, "notes": ["The bands, and so the gap, were made self-consistent with spin–orbit coupling, with no atom moved.", "The crystal has an inversion, which with time reversal keeps every level twofold, so no band's spins are split.", "Coordinates of k are in the reciprocal axes of the conventional cell.", "The remaining notes are on the crystal's structure and ground state.", "In a crystal of molecules, the gap in r²SCAN+rVV10 was typically 35 to 45% narrower than by G₀W₀ in our tests.", "With spin–orbit coupling a gap in r²SCAN+rVV10 is usually too narrow, so it needn't be nearer the real one than the gap without."], "values": {"r²SCAN_gap_without_the_coupling_eV": 3.24, "r²SCAN_gap_with_the_coupling_eV": 3.02, "valence_top_at": "near k = (0.08, 0.58, 0)", "conduction_bottom_at": "Γ", "valence_spin_splitting_meV": 0, "valence_spin_splitting_coefficient_α_eV_Å": 0, "conduction_spin_splitting_meV": 0, "conduction_spin_splitting_coefficient_α_eV_Å": 0}, "structure": {"cell": {"a": 15.798, "b": 7.107, "c": 10.458, "beta": 99.59}, "sites": [["Pt", "4e", 0, 0.0254, 0.25], ["H", "8f", 0.0297, 0.4384, 0.4062], ["H", "8f", 0.0287, 0.236, 0.5007], ["H", "8f", 0.1324, 0.4571, 0.6192], ["H", "8f", 0.1278, 0.1608, 0.1019], ["H", "8f", 0.1861, 0.4871, 0.4845], ["H", "8f", 0.1922, 0.2704, 0.5689], ["H", "8f", 0.1928, 0.0008, 0.2087], ["H", "8f", 0.2374, 0.22, 0.1659], ["C", "8f", 0.0696, 0.3184, 0.4469], ["C", "8f", 0.0828, 0.2079, 0.3313], ["C", "8f", 0.1502, 0.3881, 0.5344], ["C", "8f", 0.1798, 0.1478, 0.1838], ["O", "8f", 0.156, 0.2411, 0.2968], ["Cl", "8f", 0.0975, 0.2132, 0.8432]], "relaxed_in": "r²SCAN+rVV10", "starting_structure": "a measured one from the Crystallography Open Database"}, "ground_state": {"method": "r²SCAN+rVV10", "program": "dft", "energy_above_hull_meV_per_atom": 161, "magnetic_order": "none"}, "notes_on_the_results": {"notes": ["Without the coupling, neither edge is a threefold level that lies clear of the other bands, so no split-off energy is given.", "The remaining notes are on the crystal's structure and ground state.", "Its volume ends 6% smaller than in the measured structure from which it began. The calculation leaves out thermal and zero-point expansion."]}, "run_times": {"this_property": ["r²SCAN single point, 2 runs (58 atoms): 11 s (24 k-points) and 21 s (72 k-points) on 16 vCPUs (Intel Xeon).", "r²SCAN single point with band energies, 2 runs (58 atoms, 24 k-points): 14 s (bands at 11 k-points) and 23 s (bands at 51 k-points) on 16 vCPUs (Intel Xeon).", "r²SCAN+SOC single point with band energies (58 atoms, 24 k-points, with a search for the band edges over many further k-points): 38 s on 16 vCPUs (Intel Xeon).", "Together these used 29 vCPU-minutes."]}}